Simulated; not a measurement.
{"formula": "LuNi2B2C", "space_group": "I4/mmm", "property": "relaxed structure and ground state", "method": {"name": "BLYP", "program": "dft", "in_general": "The crystal is relaxed with density functional theory in a plane-wave PAW code, using BLYP, a GGA functional, with spin. DFT starts from a learned potential's guess (PET-MAD or PET-OMat) where that lies near the starting structure, and from the starting structure too where the guess goes far. A few collinear magnetic orders are tried wherever a moment survives, and the relaxation keeps the starting symmetry unless such an order lowers it. All this is at 0 K, for perfectly ordered crystals, without zero-point energy, spin–orbit coupling, a Hubbard U or long-range dispersion forces."}, "values": {"volume_Å3_per_atom": 10.99, "density_g_per_cm3": 8.21, "formation_energy_eV_per_atom": -0.485, "band_gap_eV": 0.0, "magnetic_order": "none"}, "structure": {"cell": {"a": 3.52, "c": 10.639}, "sites": [["Lu", "2a", 0, 0, 0], ["Ni", "4d", 0, 0.5, 0.25], ["B", "4e", 0, 0, 0.36], ["C", "2b", 0, 0, 0.5]], "relaxed_in": "BLYP", "starting_structure": "a calculated one from the Materials Project", "before_relaxation": {"space_group": "I4/mmm", "cell": {"a": 3.466, "c": 10.546}, "sites": [["Lu", "2a", 0, 0, 0], ["Ni", "4d", 0, 0.5, 0.25], ["B", "4e", 0, 0, 0.359], ["C", "2b", 0, 0, 0.5]]}}, "notes_on_the_results": {"notes": ["Relaxed LuNi₂B₂C: space group I4/mmm, 6 atoms in the primitive cell, 10.99 Å³ per atom, 8.21 g/cm³", "Neighbours: Lu has 4 C at 2.49 Å, 8 B at 2.90 Å, 8 Ni at 3.19 Å and 4 Lu at 3.52 Å. Ni has 4 B at 2.11 Å, 4 Ni at 2.49 Å and 4 Lu at 3.19 Å [NiB₄ tetrahedron]. B has 1 C at 1.49 Å, 4 Ni at 2.11 Å and 4 Lu at 2.90 Å. C has 2 B at 1.49 Å (180° apart) and 4 Lu at 2.49 Å.", "Formation energy: −0.485 eV per atom, from hcp Lu (space group P6_3/mmc), ferromagnetic fcc Ni (space group Fm-3m), α-rhombohedral B (space group R-3m) and graphite (space group P6_3/mmc).", "Magnetism: no moments. No lower state came from starting with parallel or opposed spins.", "Band gap (BLYP): none, so it is a metal. The density of states at the Fermi level, averaged over about 0.1 eV, is 0.62 per eV per atom."]}, "run_times": {"this_calculation": ["BLYP single point, 11 runs: from 5 s (6 atoms, 147 k-points, spin-polarised) to 28 s (6 atoms, 512 k-points, spin-polarised, light settings) on 4 vCPUs, summing to 2.6 min.", "BLYP relaxation (6 atoms, 800 k-points, 7 steps): 49 s on 4 vCPUs (Intel Xeon).", "BLYP single point with band energies (6 atoms, 800 k-points, bands at 283 k-points): 10 s on 4 vCPUs (AMD EPYC).", "Together these used 14 vCPU-minutes."]}}